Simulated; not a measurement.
{"layers_of": "Cl", "formula": "Cl", "series": "Only the coverage changes.", "face": "Ir(111)", "about": "Part of a network of reactions for the thermal atomic layer deposition of Ir on itself. The slab was cut from the crystal at rev-vdW-DF2's lattice (a = 3.859 Å), and is 11.1 Å thick, with its lowest 67% of atoms held. In rev-vdW-DF2's tests of this slab with Cl, CO and an adatom, a finer k-mesh than the energies' moved an energy of adsorption by up to 0.02 eV (1.0%), a wider cell (where the site was the same) by 0.05 eV (2.3%), and more held layers by 0.06 eV (2.9%), where the percentages are of those energies' mean size.", "method": "Plane-wave PAW DFT in our DFT code. rev-vdW-DF2 made the structures and vibrations, from starts that learned potentials proposed, and r²SCAN+rVV10, optB88-vdW and RPBE are single points on those structures. optB88-vdW is close kin to rev-vdW-DF2, so their agreement shows little. RPBE has no dispersion, so it binds large fragments too weakly, to the slab and to each other. A star marks what is adsorbed. Energies are electronic, with no zero-point energy unless they say so. PET-MAD ran with D3 dispersion. The slab is Ir96, with its lowest 64 atoms held, in a cell of 1.03 nm² by 27.5 Å, with a dipole correction. Its k-mesh is 2×2 shifted for structures and 3×3 shifted for energies, which are extrapolated from a Gaussian smearing of 0.2 eV. Each energy had a search for lower electronic states. rev-vdW-DF2's also tested for a magnet, and the other methods have spin only where it found one. Each layer is the lowest that was found with every copy whole and touching the slab, and with no atom of the slab over about 1.8 Å from its site. It has to repeat with the cell, so an order that doesn't fit is missed. Copies may not come within bonding distance, of about 1.25 single bonds, except by metal, Si or B atoms, or as bare P. Nothing here tests a layer against breaking up, or against a compound of the film.", "known_errors": ["Against 9 binding energies of H, O and small molecules on Ru, Rh and Ir, derived from measurements, the mean absolute error was 0.33 eV (29% of the mean size) in rev-vdW-DF2, 0.49 (43%) in r²SCAN+rVV10, 0.33 (29%) in optB88-vdW and 0.29 (25%) in RPBE. In rev-vdW-DF2, all of them were too strong. RPBE's error is mostly that of NH₃ and two alkanes, which it binds too weakly or not at all. In rev-vdW-DF2, 7 differences between them of over 0.2 eV (0.61 on average) were 25% off, and 100% had the right sign. So rev-vdW-DF2 missed our pass mark (0.2 eV and 25%, with differences under 50% off and 85% right in sign). Trends between faces are barely tested. No measured case had a halogen, a precursor or a large ligand, or was on Mo or a compound.", "Against the 7 densest layers seen in vacuum on Ru and Rh, the mean absolute error was 0.10 of a layer (17% of the mean size) in rev-vdW-DF2, 0.14 (23%) in r²SCAN+rVV10, 0.10 (17%) in optB88-vdW and 0.08 (14%) in RPBE. Ours end where one more molecule binds by under 30 kT, partly at assumed temperatures, and Cl's and Br's were 56% and 31% too dense in rev-vdW-DF2, though slow sticking may limit the measured ones. Against 2 measured falls of binding with coverage on Ru, the mean absolute error was 0.18 eV (41% of the mean size) in rev-vdW-DF2, 0.15 (34%) in r²SCAN+rVV10, 0.18 (40%) in optB88-vdW and 0.07 (16%) in RPBE. So rev-vdW-DF2 met our pass mark (20% in the layers, and 0.2 eV and 50% in the falls). No measured case was of a large ligand, or on Mo or a compound.", "For 42 random fragments and faces, a search twice as long from another seed differed by 0.010 eV a copy on average over 216 counts (4% of their mean change with coverage), and 0.24 at worst, where no atom of the slab had moved by over 0.8 Å. Where one had, it was 0.037 eV a copy on average over 69 counts (11% of their mean change with coverage), and 0.23 at worst.", "In 54 random cases with no spin in the narrower cells, VASP's r²SCAN+rVV10 gave the changes in a copy's mean energy with coverage within 0.011 eV of this program's on average (2.4% of their mean size), and 0.05 eV at worst."], "search": "At each count the learned potential PET-MAD began 64 to 80 relaxations, of ordered and random arrangements and of changes to the lowest. Another learned potential also ranked the lowest, with short anneals. DFT relaxed up to 4 of each count, and a lower one may exist.", "reaction": "½ Cl2(g) → Cl*", "how_to_read": "A further copy's energy is the mean for those added since the row before. Structures have z from the clean slab's highest atom. Only the last listed copy vibrates, with everything else still, and it needn't be a typical one.", "clean_face_in_rev-vdW-DF2": {"sides_Å": [[10.91, 0.0], [-5.46, 9.45]], "repeats_of_its_smallest_cell": 16, "work_function_eV": 5.75, "highest_atoms_Å": "Ir 0.00 0.00 -2.18; Ir -1.36 2.36 -2.18; Ir -2.72 4.72 -2.18; Ir -4.09 7.09 -2.18; Ir 2.73 0.00 -2.18; Ir 1.37 2.36 -2.18; Ir 0.00 4.72 -2.18; Ir -1.36 7.09 -2.18; Ir 5.46 0.00 -2.18; Ir 4.10 2.36 -2.18; Ir 2.73 4.72 -2.18; Ir 1.37 7.09 -2.18; Ir 8.19 0.00 -2.18; Ir 6.83 2.36 -2.18; Ir 5.46 4.72 -2.18; Ir 4.10 7.09 -2.18; Ir 0.01 1.57 0.00; Ir -1.35 3.93 0.00; Ir -2.72 6.29 0.00; Ir -4.08 8.66 0.00; Ir 2.74 1.57 0.00; Ir 1.38 3.93 0.00; Ir 0.01 6.29 0.00; Ir -1.35 8.66 0.00; Ir 5.47 1.57 0.00; Ir 4.11 3.93 0.00; Ir 2.74 6.29 0.00; Ir 1.38 8.66 0.00; Ir 8.20 1.57 0.00; Ir 6.83 3.93 0.00; Ir 5.47 6.29 0.00; Ir 4.11 8.66 0.00"}, "layers": [{"copies": 1, "per_nm²": 1.0, "each_further_copy_eV": {"rev-vdW-DF2": -1.8, "r²SCAN+rVV10": -2.1, "optB88-vdW": -1.75, "RPBE": -1.26, "range": "0.84 eV, 49% of their mean size (0.35 eV without RPBE)", "signs": "agree"}, "in_rev-vdW-DF2": {"copies_by_their_bonds": {"Cl to 3 Ir": 1}, "bonds_to_the_slab_Å": {"Cl–Ir": "2.49"}, "mean_bader_charge_e": -0.32, "work_function_eV": 5.55, "largest_move_of_a_slab_atom_Å": 0.06, "the_last_copy's_wavenumbers_cm-1": "121 122 223", "structure_Å": "Cl 0.01 7.87 1.91"}}, {"copies": 2, "per_nm²": 1.9, "each_further_copy_eV": {"rev-vdW-DF2": -1.75, "r²SCAN+rVV10": -2.03, "optB88-vdW": -1.71, "RPBE": -1.23, "range": "0.80 eV, 48% of their mean size (0.32 eV without RPBE)", "signs": "agree"}, "mean_of_all_copies_eV": {"rev-vdW-DF2": -1.78, "r²SCAN+rVV10": -2.06, "optB88-vdW": -1.73, "RPBE": -1.25}, "in_rev-vdW-DF2": {"copies_by_their_bonds": {"Cl to 3 Ir": 2}, "bonds_to_the_slab_Å": {"Cl–Ir": "2.48 to 2.51"}, "to_the_nearest_other_copy_Å": "4.73", "mean_bader_charge_e": -0.33, "work_function_eV": 5.38, "largest_move_of_a_slab_atom_Å": 0.07, "the_last_copy's_wavenumbers_cm-1": "112 117 220", "structure_Å": "Cl 8.20 3.15 1.92; Cl -1.34 10.24 1.92"}}, {"copies": 4, "per_nm²": 3.9, "each_further_copy_eV": {"rev-vdW-DF2": -1.67, "r²SCAN+rVV10": -1.95, "optB88-vdW": -1.64, "RPBE": -1.17, "range": "0.78 eV, 49% of their mean size (0.31 eV without RPBE)", "signs": "agree"}, "mean_of_all_copies_eV": {"rev-vdW-DF2": -1.72, "r²SCAN+rVV10": -2.01, "optB88-vdW": -1.69, "RPBE": -1.21}, "in_rev-vdW-DF2": {"copies_by_their_bonds": {"Cl to 3 Ir": 4}, "bonds_to_the_slab_Å": {"Cl–Ir": "2.51 to 2.52"}, "to_the_nearest_other_copy_Å": "5.46", "mean_bader_charge_e": -0.34, "work_function_eV": 5.14, "largest_move_of_a_slab_atom_Å": 0.09, "the_last_copy's_wavenumbers_cm-1": "105 109 211", "structure_Å": "Cl 9.55 0.78 1.96; Cl 1.37 5.51 1.96; Cl 6.83 5.51 1.96; Cl 4.10 0.78 1.96"}}, {"copies": 5, "per_nm²": 4.8, "each_further_copy_eV": {"rev-vdW-DF2": -1.64, "r²SCAN+rVV10": -1.87, "optB88-vdW": -1.63, "RPBE": -1.09, "range": "0.78 eV, 50% of their mean size (0.24 eV without RPBE)", "signs": "agree"}, "mean_of_all_copies_eV": {"rev-vdW-DF2": -1.71, "r²SCAN+rVV10": -1.98, "optB88-vdW": -1.67, "RPBE": -1.18}, "in_rev-vdW-DF2": {"copies_by_their_bonds": {"Cl to 3 Ir": 3, "Cl to 2 Ir": 2}, "bonds_to_the_slab_Å": {"Cl–Ir": "2.46 to 2.52"}, "to_the_nearest_other_copy_Å": "3.56 to 4.33", "mean_bader_charge_e": -0.34, "work_function_eV": 5.27, "largest_move_of_a_slab_atom_Å": 0.09, "the_last_copy_is_bonded": "Cl to 2 Ir", "the_last_copy's_wavenumbers_cm-1": "88 117 232", "structure_Å": "Cl 9.54 0.78 1.94; Cl 4.10 0.78 1.95; Cl 8.20 4.07 2.09; Cl 1.37 5.51 1.95; Cl 6.27 7.42 2.08"}}, {"copies": 7, "per_nm²": 6.8, "each_further_copy_eV": {"rev-vdW-DF2": -1.61, "r²SCAN+rVV10": -1.84, "optB88-vdW": -1.62, "RPBE": -1.07, "range": "0.77 eV, 50% of their mean size (0.23 eV without RPBE)", "signs": "agree"}, "mean_of_all_copies_eV": {"rev-vdW-DF2": -1.68, "r²SCAN+rVV10": -1.94, "optB88-vdW": -1.66, "RPBE": -1.15}, "in_rev-vdW-DF2": {"copies_by_their_bonds": {"Cl to 2 Ir": 4, "Cl to 3 Ir": 2, "Cl to 1 Ir": 1}, "bonds_to_the_slab_Å": {"Cl–Ir": "2.32 to 2.58"}, "to_the_nearest_other_copy_Å": "3.40 to 3.70", "mean_bader_charge_e": -0.33, "work_function_eV": 5.58, "largest_move_of_a_slab_atom_Å": 0.09, "the_last_copy_is_bonded": "Cl to 1 Ir", "the_last_copy's_wavenumbers_cm-1": "87 96 288", "structure_Å": "Cl -3.23 2.83 2.06; Cl -1.33 6.00 2.04; Cl 4.11 0.73 1.93; Cl -4.79 7.54 2.08; Cl 8.09 -1.57 1.94; Cl 0.54 2.82 2.06; Cl 4.11 4.09 2.40"}}, {"copies": 8, "per_nm²": 7.8, "each_further_copy_eV": {"rev-vdW-DF2": -1.55, "r²SCAN+rVV10": -1.71, "optB88-vdW": -1.58, "RPBE": -0.99, "range": "0.72 eV, 49% of their mean size (0.16 eV without RPBE)", "signs": "agree"}, "mean_of_all_copies_eV": {"rev-vdW-DF2": -1.66, "r²SCAN+rVV10": -1.91, "optB88-vdW": -1.65, "RPBE": -1.13}, "in_rev-vdW-DF2": {"copies_by_their_bonds": {"Cl to 1 Ir": 4, "Cl to 3 Ir": 4}, "bonds_to_the_slab_Å": {"Cl–Ir": "2.33 to 2.51"}, "to_the_nearest_other_copy_Å": "3.33", "mean_bader_charge_e": -0.32, "work_function_eV": 6.01, "largest_move_of_a_slab_atom_Å": 0.07, "the_last_copy_is_bonded": "Cl to 3 Ir", "the_last_copy's_wavenumbers_cm-1": "122 154 243", "structure_Å": "Cl 5.47 1.32 2.38; Cl 0.01 6.05 2.38; Cl -2.72 7.90 1.90; Cl 8.20 3.17 1.90; Cl 2.74 3.17 1.90; Cl 5.47 6.05 2.38; Cl 0.01 1.32 2.38; Cl 2.74 7.90 1.90"}}, {"copies": 10, "per_nm²": 9.7, "each_further_copy_eV": {"rev-vdW-DF2": -0.74, "r²SCAN+rVV10": -0.8, "optB88-vdW": -0.73, "RPBE": 0.02, "range": "0.82 eV, 143% of their mean size (0.07 eV without RPBE)", "signs": "too near zero to tell"}, "mean_of_all_copies_eV": {"rev-vdW-DF2": -1.48, "r²SCAN+rVV10": -1.69, "optB88-vdW": -1.47, "RPBE": -0.9}, "in_rev-vdW-DF2": {"copies_by_their_bonds": {"Cl to 1 Ir": 7, "Cl to 3 Ir": 3}, "bonds_to_the_slab_Å": {"Cl–Ir": "2.28 to 2.50"}, "to_the_nearest_other_copy_Å": "3.05 to 3.14", "mean_bader_charge_e": -0.29, "work_function_eV": 6.11, "largest_move_of_a_slab_atom_Å": 0.1, "the_last_copy_is_bonded": "Cl to 1 Ir", "the_last_copy's_wavenumbers_cm-1": "142 174 279", "structure_Å": "Cl 6.88 0.76 1.84; Cl 1.32 0.76 1.84; Cl -1.36 9.04 2.34; Cl 7.85 6.50 2.34; Cl 0.38 6.51 2.34; Cl -1.35 3.50 2.34; Cl 4.11 8.66 2.39; Cl 4.10 5.56 1.84; Cl 6.50 3.74 2.34; Cl 1.70 3.75 2.35"}}, {"copies": 11, "per_nm²": 10.7, "each_further_copy_eV": {"rev-vdW-DF2": -0.35, "r²SCAN+rVV10": -0.41, "optB88-vdW": -0.28, "RPBE": 0.51, "range": "0.92 eV, 237% of their mean size (0.13 eV without RPBE)", "signs": "differ, but only by RPBE's"}, "mean_of_all_copies_eV": {"rev-vdW-DF2": -1.38, "r²SCAN+rVV10": -1.57, "optB88-vdW": -1.36, "RPBE": -0.77}, "in_rev-vdW-DF2": {"copies_by_their_bonds": {"Cl to 1 Ir": 7, "Cl to 3 Ir": 4}, "bonds_to_the_slab_Å": {"Cl–Ir": "2.28 to 2.61"}, "to_the_nearest_other_copy_Å": "2.93 to 3.02", "mean_bader_charge_e": -0.28, "work_function_eV": 5.95, "largest_move_of_a_slab_atom_Å": 0.09, "the_last_copy_is_bonded": "Cl to 1 Ir", "the_last_copy's_wavenumbers_cm-1": "157 202 277", "structure_Å": "Cl 3.91 8.55 2.35; Cl 3.11 1.78 2.33; Cl -4.08 8.23 2.33; Cl -1.51 5.42 1.89; Cl 6.83 0.96 1.89; Cl 6.83 3.93 2.39; Cl -1.16 8.55 2.35; Cl 4.25 5.42 1.88; Cl 1.37 7.08 1.93; Cl -0.33 1.77 2.34; Cl 1.37 4.15 2.35"}}, {"copies": 12, "per_nm²": 11.6, "each_further_copy_eV": {"rev-vdW-DF2": -0.21, "r²SCAN+rVV10": -0.13, "optB88-vdW": -0.21, "RPBE": 0.56, "range": "0.77 eV, 277% of their mean size (0.08 eV without RPBE)", "signs": "differ, but only by RPBE's"}, "mean_of_all_copies_eV": {"rev-vdW-DF2": -1.28, "r²SCAN+rVV10": -1.45, "optB88-vdW": -1.26, "RPBE": -0.66}, "in_rev-vdW-DF2": {"copies_by_their_bonds": {"Cl to 1 Ir": 10, "Cl to 3 Ir": 2}, "bonds_to_the_slab_Å": {"Cl–Ir": "2.27 to 2.47"}, "to_the_nearest_other_copy_Å": "2.71 to 2.97", "mean_bader_charge_e": -0.24, "work_function_eV": 5.8, "largest_move_of_a_slab_atom_Å": 0.08, "the_last_copy_is_bonded": "Cl to 1 Ir", "the_last_copy's_wavenumbers_cm-1": "162 185 261", "structure_Å": "Cl -1.35 9.13 2.33; Cl 4.11 3.44 2.31; Cl -1.35 3.44 2.31; Cl 2.73 6.42 2.35; Cl 0.02 6.42 2.35; Cl 1.37 0.74 1.81; Cl 5.48 6.42 2.35; Cl 1.38 3.68 2.35; Cl -2.72 6.41 2.35; Cl 6.83 0.74 1.81; Cl 6.83 3.68 2.35; Cl 4.10 9.13 2.33"}}, {"copies": 16, "per_nm²": 15.5, "each_further_copy_eV": {"rev-vdW-DF2": 0.72, "r²SCAN+rVV10": 0.8, "optB88-vdW": 0.85, "RPBE": 1.68, "range": "0.96 eV, 95% of their mean size (0.13 eV without RPBE)", "signs": "agree"}, "mean_of_all_copies_eV": {"rev-vdW-DF2": -0.78, "r²SCAN+rVV10": -0.89, "optB88-vdW": -0.74, "RPBE": -0.08}, "in_rev-vdW-DF2": {"copies_by_their_bonds": {"Cl to 1 Ir": 16}, "bonds_to_the_slab_Å": {"Cl–Ir": "2.27"}, "to_the_nearest_other_copy_Å": "2.73", "mean_bader_charge_e": -0.17, "work_function_eV": 5.05, "largest_move_of_a_slab_atom_Å": 0.03, "the_last_copy's_wavenumbers_cm-1": "266 266 267", "structure_Å": "Cl -1.36 8.67 2.29; Cl -1.36 3.94 2.29; Cl 1.37 3.94 2.29; Cl 2.74 6.31 2.29; Cl -2.72 6.31 2.29; Cl 5.47 1.58 2.29; Cl 0.01 1.58 2.29; Cl 4.10 8.67 2.29; Cl 4.10 3.94 2.29; Cl -4.08 8.67 2.29; Cl 5.47 6.31 2.29; Cl 2.74 1.58 2.29; Cl 6.83 3.94 2.29; Cl 8.20 1.58 2.29; Cl 0.01 6.31 2.29; Cl 1.37 8.67 2.29"}}], "denser_layers": "The search stopped once further copies bound over 3.5 eV more weakly than a lone one on PET-MAD. The last rows may lie past any real saturation.", "whether_the_methods_agree_on_further_copies": {"margin_eV": 0.05, "on_each_member's_sign": {"agree": 7, "disagree": 2, "too_close_to_tell": 1}, "on_each_pair's_order": {"agree": 40, "disagree": 0, "too_close_to_tell": 5}}, "run_times": ["a search for a fragment's layers with the learned potential PET-MAD (112 atoms): 2,053 s on 16 vCPUs (AMD EPYC).", "anneals by molecular dynamics, and relaxations with a learned potential, and not DFT, 10 runs (97 to 112 atoms): 87 to 127 s each on one shared H100.", "relaxations with a learned potential, and not DFT, 10 runs (97 to 112 atoms): 1 to 3 s each on one shared H100.", "rev-vdW-DF2 relaxation of a slab in our DFT code, 38 runs (96 to 112 atoms): 58 to 161 s each on 16 vCPUs (AMD EPYC, Intel Xeon).", "rev-vdW-DF2 single point on a slab in our DFT code, with a search for lower electronic states, 12 runs (96 to 112 atoms): 30 to 933 s each on 16 vCPUs (AMD EPYC, Intel Xeon).", "r²SCAN+rVV10 single point on a slab in our DFT code, with a search for lower electronic states, 11 runs (96 to 112 atoms): 198 to 289 s each on 16 vCPUs (AMD EPYC).", "optB88-vdW single point on a slab in our DFT code, with a search for lower electronic states, 11 runs (96 to 112 atoms): 52 to 114 s each on 16 vCPUs (AMD EPYC).", "RPBE single point on a slab in our DFT code, with a search for lower electronic states, 11 runs (96 to 112 atoms): 39 to 80 s each on 16 vCPUs (AMD EPYC).", "rev-vdW-DF2 force constants of an adsorbate by finite differences in our DFT code, 10 runs (97 to 112 atoms): 116 to 195 s each on 16 vCPUs (AMD EPYC)."]}